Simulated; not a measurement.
{"material": "Nb₃Ir on InGaP₂(110)", "family": "metallic compounds on III–V and II–VI semiconductors", "design": {"semiconductor": "InGaP2", "face": "(110)", "contact": "Nb3Ir"}, "name": "Nb₃Ir on InGaP₂(110)", "semiconductor": "InGaP2", "semiconductor_face": "(110)", "contact": "Nb3Ir", "contact_structure": "relaxed from COD 4124664", "contact_space_group": "Pm-3n", "spin": "none, so any magnetic order is left out", "terminating_element": null, "segregated_element": null, "method": "Periodic cells of alternating semiconductor and contact, each with two interfaces and its own orientation of the contact, which takes the strain. The learned potential PET-MAD chose each cell's endings and arrangement. Our DFT code then relaxed all but the semiconductor's middle in r²SCAN (with that build's own PAW datasets, at 570 eV). That build's own runs of the bulk crystals set its energies and levels against tables of the crystals' lattices, energies of formation and HSE06 band edges. Those tables and the comparison with measurements were made beforehand, with older builds of our DFT code. A barrier joins r²SCAN's Fermi level to the bulk's HSE06 band edges through the electrostatic potential in that middle, with spin–orbit coupling in the valence edge. It and the interface energy are means of the cell's two interfaces. The interface energy is against the bulk semiconductor and the strained contact, whose strain energy is the learned potential's, at the chemical potentials given, which are in the middle of any range that is left free, and against the pure element for any added atoms. That with no reservoir has each cell at the potentials that favour it least, of those that the two crystals allow with the difference between the two mixed elements held as given. A relaxation has settled once its forces are under 0.12 eV/Å and the next step promises under 0.03 eV, or once they are under 0.35 eV/Å and two steps have gained under 0.03 eV.", "check_against_measurements": {"summary": "This method failed its comparison with measurements on such contacts. Against 47 published barriers of cleanly laid contacts on III–V crystals, nearly all pure metals and two on an antimony-covered face, it was 0.30 eV off (root mean square), and 0.19 eV too low on average. The difference between two contacts on one crystal was 0.22 eV off, which is worse than the 0.17 eV of predicting none, though the difference between two semiconductors under one metal did beat that. These compounds, the ordered alloys and interface energies are unchecked. So these values are this method's, and aren't known to be a real contact's.", "properties": {}}, "notes": ["with one cell, the barrier is that of the arrangement found, and another search could give a different one", "every interface is clean and at 0 K; the search lets the outer 3 to 4 Å of each crystal mix, which for a reactive metal can take up most or all of the contact, as that may be only 11 Å thick", "the search is short and can miss the lowest arrangement, and the barriers have no image lowering or band bending", "the k-mesh is shifted to leave out the zone's centre, so states at a band's very edge aren't sampled; a negative barrier means that the Fermi level lies in the band, and its size is rough", "VASP supplied the band edges' small steps from the k-mesh to the true extrema, and the spin–orbit shift", "the two mixed elements' chemical potentials differ as the energies of formation of InP and GaP do, or as nearly as the contact allows", "InGaP₂ is an ordered crystal, which stands for the alloy with equal parts"], "caution": "Some of these results are doubtful; see the notes after them.", "electron_barrier_eV": 0.42, "hole_barrier_eV": 1.31, "hse06_band_gap_eV": 1.73, "interface_energy_J_per_m2": null, "interface_energy_with_no_reservoir_J_per_m2": null, "values_are": "means over the cells", "cells_without_a_result": 0, "barrier_standard_error_eV": 0.2, "barrier_standard_error_is": "from the difference between a cell's two interfaces", "chemical_potentials_against_the_elements_eV": {"In": -0.35, "Ga": -0.64, "P": -0.35, "Nb": -0.33, "Ir": -0.98}, "cells": [{"contact_face": "(110)", "contact_strains_percent": [-3.9, -4.8], "area_angstrom2": 68.6, "formula": "Ga18In17Ir16Nb45P39", "electron_barrier_eV": 0.42, "hole_barrier_eV": 1.31, "interface_energy_J_per_m2": null, "rough_electron_barriers_at_the_semiconductors_upper_and_lower_faces_from_the_field_in_its_middle_eV": [0.22, 0.62], "k_mesh": [4, 4, 1], "largest_force_eV_per_angstrom": 0.119, "relaxation_settled": true, "thickest_mixed_layer_angstrom": 0.5, "contact_atoms": 61, "contact_atoms_over_3.6_angstrom_from_the_semiconductors": 37, "structure_from_the_learned_potential": {"lattice_angstrom": [[4.002, 5.714, 0.0], [-8.004, 5.714, 0.0], [-2.07, 1.263, 38.6]], "species": ["Nb", "Nb", "Nb", "Nb", "Nb", "Nb", "Nb", "Nb", "Ir", "Ir", "Ir", "Ir", "P", "Nb", "Nb", "Nb", "P", "Nb", "In", "P", "P", "P", "Ga", "Ga", "P", "Ga", "In", "In", "In", "P", "P", "P", "Ga", "P", "Ga", "P", "Ga", "P", "P", "In", "P", "In", "P", "In", "Ga", "P", "Ga", "P", "Ga", "P", "P", "In", "P", "In", "P", "In", "Ga", "P", "Ga", "P", "Ga", "P", "P", "In", "P", "In", "P", "In", "Ga", "P", "Ga", "P", "Ga", "P", "P", "P", "P", "In", "In", "In", "Ga", "Ga", "Ga", "P", "P", "P", "P", "P", "In", "Nb", "Nb", "P", "Nb", "Nb", "Nb", "Ir", "Ir", "Ir", "Ir", "Nb", "Nb", "Nb", "Nb", "Nb", "Nb", "Nb", "Nb", "Nb", "Nb", "Nb", "Nb", "Ir", "Ir", "Ir", "Ir", "Nb", "Nb", "Nb", "Nb", "Nb", "Nb", "Nb", "Nb", "Nb", "Nb", "Nb", "Nb", "Ir", "Ir", "Ir", "Ir", "Nb", "Nb", "Nb", "Nb"], "cartesian_positions_angstrom": [[0.06, 5.751, -15.406], [-3.966, 8.562, -15.426], [-1.956, 7.166, -15.402], [2.034, 4.299, -15.367], [-6.415, 7.119, -14.598], [-5.501, 4.289, -14.52], [-1.525, 1.474, -14.497], [-2.475, 4.343, -14.438], [-3.937, 10.658, -13.686], [0.068, 3.685, -13.627], [-3.926, 6.482, -13.613], [0.06, 7.873, -13.562], [0.085, 1.446, -12.576], [-1.181, 5.824, -12.497], [-2.552, 8.466, -12.452], [-5.698, 8.383, -12.344], [-4.319, 4.389, -12.242], [1.796, 5.715, -12.227], [-1.898, 3.137, -11.599], [-4.14, 10.016, -11.414], [-2.082, 7.08, -10.301], [-5.967, 7.142, -10.106], [-4.061, 5.748, -10.104], [-0.062, 5.56, -10.068], [1.963, 6.961, -9.878], [-3.906, 11.584, -9.684], [-1.952, 8.492, -8.104], [-5.976, 8.577, -8.019], [-2.039, 2.931, -7.924], [-4.032, 4.441, -8.069], [0.003, 4.412, -7.999], [-3.952, 10.073, -7.901], [-4.002, 5.714, -6.003], [-2.001, 7.021, -6.003], [4.002, 5.714, -6.003], [-6.003, 7.021, -6.003], [-0.0, 5.714, -6.003], [2.001, 7.021, -6.003], [-4.002, 4.406, -4.002], [-2.001, 8.57, -4.002], [-4.002, 10.119, -4.002], [2.001, 2.857, -4.002], [-0.0, 4.406, -4.002], [-2.001, 2.857, -4.002], [-4.002, 5.714, -2.001], [-2.001, 7.021, -2.001], [4.002, 5.714, -2.001], [-6.003, 7.021, -2.001], [-0.0, 5.714, -2.001], [2.001, 7.021, -2.001], [-4.002, 4.406, 0.0], [-2.001, 8.57, 0.0], [-4.002, 10.119, 0.0], [2.001, 2.857, 0.0], [-0.0, 4.406, 0.0], [-2.001, 2.857, 0.0], [-4.002, 5.714, 2.001], [-2.001, 7.021, 2.001], [4.002, 5.714, 2.001], [-6.003, 7.021, 2.001], [-0.0, 5.714, 2.001], [2.001, 7.021, 2.001], [-4.002, 4.406, 4.002], [-2.001, 8.57, 4.002], [-4.002, 10.119, 4.002], [2.001, 2.857, 4.002], [-0.0, 4.406, 4.002], [-2.001, 2.857, 4.002], [-4.002, 5.714, 6.003], [-2.001, 7.021, 6.003], [4.002, 5.714, 6.003], [-6.003, 7.021, 6.003], [-0.0, 5.714, 6.003], [2.001, 7.021, 6.003], [-3.944, 10.08, 7.93], [-0.031, 4.41, 7.975], [-4.034, 4.401, 8.026], [-5.996, 8.612, 7.973], [-2.038, 2.886, 7.968], [-1.973, 8.468, 8.118], [-3.955, 11.577, 9.729], [-0.1, 5.743, 9.923], [-4.028, 5.662, 10.039], [1.95, 6.943, 9.939], [-5.979, 7.203, 10.128], [-2.092, 7.036, 10.358], [0.253, 3.857, 11.448], [-4.122, 9.989, 11.486], [-1.957, 2.616, 12.02], [-6.017, 5.553, 12.028], [-5.722, 8.384, 12.41], [-4.105, 4.089, 12.51], [1.673, 5.51, 12.6], [-1.34, 5.666, 12.609], [-2.594, 8.33, 12.612], [-3.981, 6.342, 13.696], [-0.091, 7.643, 13.769], [-4.037, 10.607, 13.832], [-0.01, 3.477, 13.826], [-6.546, 6.994, 14.606], [-2.512, 4.215, 14.652], [-1.532, 1.306, 14.664], [-1.547, 9.808, 14.7], [-4.042, 8.4, 15.516], [1.977, 4.139, 15.559], [0.007, 5.597, 15.585], [-2.015, 7.001, 15.608], [-7.513, 5.598, 16.551], [-3.504, 2.755, 16.558], [-4.542, 5.571, 16.543], [-0.542, 2.698, 16.566], [-2.034, 9.147, 17.495], [1.975, 6.28, 17.495], [-6.026, 7.726, 17.482], [-2.022, 4.873, 17.488], [-4.527, 9.846, 18.409], [-0.527, 7.003, 18.431], [-3.522, 7.015, 18.43], [0.479, 4.158, 18.421], [-4.026, 4.153, 19.38], [-0.024, 1.287, 19.371], [-6.024, 5.576, 19.38], [-2.029, 2.723, 19.372], [-5.52, 8.437, 20.321], [-1.521, 5.589, 20.337], [-2.526, 8.43, 20.34], [1.466, 5.559, 20.321], [-4.01, 6.307, 21.287], [-0.026, 3.447, 21.236], [-4.038, 10.563, 21.259], [-0.032, 7.716, 21.27], [-6.536, 6.97, 22.179], [-2.54, 4.14, 22.208], [-5.515, 4.194, 22.216], [-1.53, 1.31, 22.146]]}, "structure_relaxed_in_r2scan": {"lattice_angstrom": [[4.002, 5.714, 0.0], [-8.004, 5.714, 0.0], [-2.041, 1.305, 38.664]], "species": ["Nb", "Nb", "Nb", "Nb", "Nb", "Nb", "Nb", "Nb", "Ir", "Ir", "Ir", "Ir", "P", "Nb", "Nb", "Nb", "P", "Nb", "In", "P", "P", "P", "Ga", "Ga", "P", "Ga", "In", "In", "In", "P", "P", "P", "Ga", "P", "Ga", "P", "Ga", "P", "P", "In", "P", "In", "P", "In", "Ga", "P", "Ga", "P", "Ga", "P", "P", "In", "P", "In", "P", "In", "Ga", "P", "Ga", "P", "Ga", "P", "P", "In", "P", "In", "P", "In", "Ga", "P", "Ga", "P", "Ga", "P", "P", "P", "P", "In", "In", "In", "Ga", "Ga", "Ga", "P", "P", "P", "P", "P", "In", "Nb", "Nb", "P", "Nb", "Nb", "Nb", "Ir", "Ir", "Ir", "Ir", "Nb", "Nb", "Nb", "Nb", "Nb", "Nb", "Nb", "Nb", "Nb", "Nb", "Nb", "Nb", "Ir", "Ir", "Ir", "Ir", "Nb", "Nb", "Nb", "Nb", "Nb", "Nb", "Nb", "Nb", "Nb", "Nb", "Nb", "Nb", "Ir", "Ir", "Ir", "Ir", "Nb", "Nb", "Nb", "Nb"], "cartesian_positions_angstrom": [[0.059, 5.733, -15.411], [-3.956, 8.55, -15.483], [-1.946, 7.146, -15.437], [2.043, 4.272, -15.408], [-6.397, 7.087, -14.6], [-5.514, 4.234, -14.553], [-1.532, 1.428, -14.482], [-2.447, 4.336, -14.45], [-3.937, 10.616, -13.722], [0.083, 3.654, -13.647], [-3.97, 6.431, -13.652], [0.087, 7.876, -13.55], [0.122, 1.401, -12.597], [-1.136, 5.862, -12.513], [-2.583, 8.414, -12.496], [-5.658, 8.36, -12.383], [-4.346, 4.44, -12.29], [1.8, 5.701, -12.206], [-1.947, 3.116, -11.701], [-4.124, 9.982, -11.418], [-2.116, 7.049, -10.3], [-5.958, 7.135, -10.095], [-4.075, 5.682, -10.092], [-0.046, 5.566, -10.057], [1.972, 7.021, -9.882], [-3.928, 11.597, -9.732], [-1.967, 8.473, -8.121], [-5.968, 8.582, -8.025], [-2.033, 2.939, -7.92], [-4.044, 4.414, -8.028], [0.009, 4.415, -7.984], [-3.946, 10.092, -7.922], [-4.002, 5.714, -6.003], [-2.001, 7.021, -6.003], [4.002, 5.714, -6.003], [-6.003, 7.021, -6.003], [0.0, 5.714, -6.003], [2.001, 7.021, -6.003], [-4.002, 4.406, -4.002], [-2.001, 8.57, -4.002], [-4.002, 10.119, -4.002], [2.001, 2.857, -4.002], [0.0, 4.406, -4.002], [-2.001, 2.857, -4.002], [-4.002, 5.714, -2.001], [-2.001, 7.021, -2.001], [4.002, 5.714, -2.001], [-6.003, 7.021, -2.001], [0.0, 5.714, -2.001], [2.001, 7.021, -2.001], [-4.002, 4.406, 0.0], [-2.001, 8.57, 0.0], [-4.002, 10.119, 0.0], [2.001, 2.857, 0.0], [0.0, 4.406, 0.0], [-2.001, 2.857, 0.0], [-4.002, 5.714, 2.001], [-2.001, 7.021, 2.001], [4.002, 5.714, 2.001], [-6.003, 7.021, 2.001], [0.0, 5.714, 2.001], [2.001, 7.021, 2.001], [-4.002, 4.406, 4.002], [-2.001, 8.57, 4.002], [-4.002, 10.119, 4.002], [2.001, 2.857, 4.002], [0.0, 4.406, 4.002], [-2.001, 2.857, 4.002], [-4.002, 5.714, 6.003], [-2.001, 7.021, 6.003], [4.002, 5.714, 6.003], [-6.003, 7.021, 6.003], [0.0, 5.714, 6.003], [2.001, 7.021, 6.003], [-3.947, 10.086, 7.935], [-0.032, 4.431, 7.992], [-4.065, 4.387, 8.004], [-6.002, 8.62, 7.972], [-2.038, 2.901, 7.974], [-1.994, 8.446, 8.138], [-3.995, 11.565, 9.745], [-0.101, 5.769, 9.959], [-4.064, 5.668, 10.012], [1.942, 6.973, 9.924], [-6.049, 7.214, 10.093], [-2.143, 7.034, 10.369], [0.229, 3.873, 11.474], [-4.122, 10.021, 11.537], [-1.965, 2.607, 12.05], [-5.998, 5.576, 11.978], [-5.695, 8.375, 12.401], [-4.025, 4.203, 12.515], [1.652, 5.488, 12.715], [-1.323, 5.69, 12.604], [-2.643, 8.32, 12.666], [-3.982, 6.34, 13.762], [-0.022, 7.696, 13.794], [-3.993, 10.579, 13.838], [0.024, 3.466, 13.852], [-6.526, 7.012, 14.577], [-2.458, 4.24, 14.677], [-1.502, 1.3, 14.69], [-1.521, 9.82, 14.69], [-4.013, 8.417, 15.568], [1.997, 4.168, 15.605], [0.012, 5.614, 15.625], [-1.987, 7.027, 15.585], [-7.486, 5.602, 16.568], [-3.488, 2.766, 16.578], [-4.513, 5.571, 16.573], [-0.506, 2.722, 16.574], [-2.001, 9.163, 17.511], [2.013, 6.307, 17.513], [-6.007, 7.725, 17.498], [-1.994, 4.877, 17.518], [-4.512, 9.85, 18.443], [-0.517, 7.013, 18.454], [-3.483, 7.035, 18.455], [0.511, 4.186, 18.456], [-3.996, 4.179, 19.438], [-0.0, 1.305, 19.4], [-5.999, 5.584, 19.407], [-2.006, 2.741, 19.399], [-5.484, 8.453, 20.349], [-1.484, 5.618, 20.396], [-2.5, 8.436, 20.376], [1.482, 5.566, 20.346], [-3.984, 6.303, 21.335], [-0.009, 3.439, 21.28], [-4.012, 10.589, 21.282], [0.022, 7.757, 21.306], [-6.495, 6.974, 22.209], [-2.513, 4.166, 22.283], [-5.512, 4.194, 22.291], [-1.514, 1.314, 22.213]]}}], "notes_on_the_results": {"why_null": "Values of interface_energy_J_per_m2 and interface_energy_with_no_reservoir_J_per_m2 that aren't known to be sound are left out.", "notes": ["in cell 1 the two interfaces together are rich in the semiconductor's anions, as the search could choose among a face's endings and add atoms; a real contact with fewer to draw on could have another barrier", "the search could add or remove atoms at the chemical potentials given, as if from a reservoir"]}, "run_times": ["structure search with the learned potential PET-MAD (135 atoms): 1,089 s on 16 vCPUs (AMD EPYC).", "r²SCAN relaxation of a contact's cell in our DFT code (135 atoms): 332 s on 16 vCPUs (Intel Xeon).", "r²SCAN single point of a contact's cell in our DFT code (135 atoms): 132 s on 32 vCPUs (Intel Xeon).", "r²SCAN single point of the bulk semiconductor in our DFT code (4 atoms): 11 s on 16 vCPUs (Intel Xeon).", "r²SCAN single points of the bulk references in our DFT code, 5 runs (1 to 8 atoms): 5 to 23 s each on 8 vCPUs (AMD EPYC, Intel Xeon).", "r²SCAN single points of the bulk references in our DFT code, 2 runs (1 to 4 atoms): 5 to 7 s each on 16 vCPUs (AMD EPYC)."]}